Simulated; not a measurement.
{"formula": "KLiCeBr6", "space_group": "P-31c", "property": "orbital make-up of the electronic states", "method": {"name": "r²SCAN+rVV10, with Löwdin's projections of the states", "program": "our DFT code", "known_error": "In our tests on 61 crystals, our DFT code and VASP agreed within 0.05 eV on a centre and 1 point on a share nine times in ten, but another choice of orbitals often changes a share by 10 to 60% of itself, and typically moves a centre by 0.1 eV, or by 0.3 for an early metal's d and 0.7 for a metal's p."}, "notes": ["Our DFT code projects the states on free atoms' orbitals, made orthogonal by Löwdin's method, and our own script averages over energy, so counts and shares are approximate.", "A shell's centre is the mean energy of the middle 80% of its filled states, over all its element's atoms, and its marks are the means around their 10% and 90% points. Its count includes its share of the bonds, so a formally empty shell has one too.", "Energies are from the valence-band top, and states are counted down to −12 eV, or −17 for K 3p, Ce 5d and Br 4p. A shell may have gaps between its marks, so its centre is a mean and needn't be a level. Weight in a distant band can pull a mark far out, and the centre too.", "The shares of the highest filled and the lowest empty state are means over any states that are degenerate with them. Those within 0.3 eV can differ, since a flatter band nearby can outweigh that state.", "The rest of the states lies in shells that aren't named, such as most elements' outer s, or in no orbital, as between the atoms. Most metals' empty p shells aren't projected on, so their neighbours' counts and shares take in part of that weight.", "The d shell of Ce is wide enough to take in part of the neighbours' states, so its weight in the filled states can be too high.", "These states are calculated without spin–orbit coupling, which would split Br 4p and Ce 4f.", "The remaining notes are on the crystal's structure and ground state.", "r²SCAN leaves the 4f electron of trivalent Ce at the Fermi level, which can make an insulator a metal. A partly filled 4f shell has several states in r²SCAN, and a calculation can end in one that is up to 0.1 eV per atom above the lowest.", "The gap of a halide in r²SCAN+rVV10 is typically 25 to 35% too narrow, by our tests."], "caution": "The crystal's structure or ground state is in some doubt; see the notes after the results.", "values": {"filled_shells": {"K 3p": {"electrons_per_atom": 6.0, "centre_eV": -11.5, "lower_mark_eV": -11.6, "upper_mark_eV": -11.5}, "Ce 5d": {"electrons_per_atom": 2.0, "centre_eV": null, "lower_mark_eV": null, "upper_mark_eV": -0.8}, "Ce 4f": {"electrons_per_atom": 1.0, "centre_eV": -0.52, "lower_mark_eV": -1.1, "upper_mark_eV": -0.2}, "Br 4p": {"electrons_per_atom": 5.4, "centre_eV": -0.93, "lower_mark_eV": -2.0, "upper_mark_eV": -0.1}}, "shares_within_0.3_eV_of_the_valence_band_top_percent": {"Br 4p": 96, "Ce 4f": 3, "Ce 5d": 1, "the rest": 1}, "shares_within_0.3_eV_of_the_conduction_band_bottom_percent": {"Ce 4f": 97, "Br 4p": 3}, "shares_of_the_highest_filled_state_percent": {"Br 4p": 98, "Ce 4f": 2}, "shares_of_the_lowest_empty_state_percent": {"Ce 4f": 100}}, "structure": {"cell": {"a": 7.103, "c": 13.866}, "sites": [["K", "2b", 0, 0, 0], ["Li", "2c", "1/3", "2/3", 0.25], ["Ce", "2d", "2/3", "1/3", 0.25], ["Br", "12i", 0.0052, 0.3709, 0.1349]], "relaxed_in": "r²SCAN+rVV10", "starting_structure": "a calculated one from the Alexandria database"}, "ground_state": {"method": "r²SCAN+rVV10", "program": "our DFT code", "energy_above_hull_meV_per_atom": 21, "magnetic_order": "none"}, "notes_on_the_results": {"notes": ["Part of Ce 5d lies far down, among the s bands, which pull its lower mark down to −13.2 eV, and can pull its centre too, which comes out at −2.82 eV, so neither is given as a value.", "The highest energy at which K 3p holds most of the states is −11.43 eV, and the next band begins 9.20 eV above that.", "The remaining notes are on the crystal's structure and ground state.", "Its Ce comes out tetravalent, with no moment, which is doubtful in a compound without N, O, F or Cl: in our tests Ce was trivalent in all 30 such compounds that had a gap and a measured structure, though most of their formulas ask for that. So the real crystal, if it exists, may have moments on Ce, and then a narrower gap or none, whatever the method's usual error."]}, "run_times": {"this_property": ["Our DFT code, r²SCAN+rVV10 single point with density of states (18 atoms, 48 k-points, 324-point k-mesh for the density of states): 24 s on 16 vCPUs (AMD EPYC)."]}}